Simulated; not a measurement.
{"formula": "GeV2O6", "space_group": "P-1", "property": "infrared spectrum", "method": {"name": "r²SCAN+U (U = 1 eV on V), from the harmonic vibrations at Γ and the Born charges, with those charges from Berry phases, and with the electronic permittivity in HSE06", "program": "dft", "known_error": "In our tests of r²SCAN on 200 measured infrared and Raman lines of 41 crystals, half of the frequencies were within 1.6% and nine in ten within 7%, soft ones worst, but no intensity was compared with a measurement; none of those tests was on a magnet."}, "notes": ["In our tests HSE06's electronic permittivity was 5% below the measured one in MnO, and 7 to 25% below PBEsol+U's in four oxides.", "By symmetry, the optical modes are 12Ag, seen in Raman spectra alone; and 12Au, seen in infrared spectra alone.", "Only a few kinds of bond are examined in naming a mode's motion, so it may also stretch others.", "The lines are at their harmonic, transverse frequencies. Stability away from Γ wasn't calculated. Intensities are areas, averaged over directions and for a mole of the formula as it's written. A relative one has the largest as 100, and is null where symmetry forbids the line. Only the main shares of the kinetic energy are given.", "The remaining notes are on the crystal's structure and ground state.", "r²SCAN+U can choose the wrong magnetic order, or give one to a crystal that really has none.", "A U can give moments to a compound with one d electron that really has none, as it does the metal SrVO₃, and VO₂, whose ions really pair."], "caution": "The crystal's structure or ground state is in some doubt; see the notes after the results.", "values": {"infrared_active_lines": 12, "strongest_line_cm-1": 351, "its_intensity_km_per_mol": 2268, "total_intensity_km_per_mol": 12525, "highest_polar_longitudinal_frequency_cm-1": 888, "lines": [{"frequency_cm-1": 134, "symmetry": "Ag", "relative_intensity": null, "raman_active": true, "kinetic_energy": "O 83%, V 17%"}, {"frequency_cm-1": 160, "symmetry": "Au", "relative_intensity": 21, "raman_active": false, "kinetic_energy": "V 45%, Ge 44%"}, {"frequency_cm-1": 179, "symmetry": "Ag", "relative_intensity": null, "raman_active": true, "kinetic_energy": "V 93%"}, {"frequency_cm-1": 250, "symmetry": "Au", "relative_intensity": 79, "raman_active": false, "kinetic_energy": "O 44%, Ge 44%"}, {"frequency_cm-1": 264, "symmetry": "Ag", "relative_intensity": null, "raman_active": true, "kinetic_energy": "V 71%, O 29%"}, {"frequency_cm-1": 273, "symmetry": "Au", "relative_intensity": 47, "raman_active": false, "kinetic_energy": "O 59%, V 34%"}, {"frequency_cm-1": 294, "symmetry": "Au", "relative_intensity": 80, "raman_active": false, "kinetic_energy": "O 81%"}, {"frequency_cm-1": 313, "symmetry": "Ag", "relative_intensity": null, "raman_active": true, "kinetic_energy": "V 63%, O 37%"}, {"frequency_cm-1": 327, "symmetry": "Au", "relative_intensity": 37, "raman_active": false, "kinetic_energy": "O 45%, Ge 45%"}, {"frequency_cm-1": 343, "symmetry": "Ag", "relative_intensity": null, "raman_active": true, "kinetic_energy": "O 93%", "motion": "stretches V–O"}, {"frequency_cm-1": 351, "symmetry": "Au", "relative_intensity": 100, "raman_active": false, "kinetic_energy": "O 48%, Ge 36%, V 16%", "motion": "stretches V–O"}, {"frequency_cm-1": 420, "symmetry": "Ag", "relative_intensity": null, "raman_active": true, "kinetic_energy": "O 99%"}, {"frequency_cm-1": 430, "symmetry": "Au", "relative_intensity": 32, "raman_active": false, "kinetic_energy": "O 77%, V 17%", "motion": "stretches V–O"}, {"frequency_cm-1": 449, "symmetry": "Au", "relative_intensity": 35, "raman_active": false, "kinetic_energy": "O 95%", "motion": "stretches V–O"}, {"frequency_cm-1": 456, "symmetry": "Ag", "relative_intensity": null, "raman_active": true, "kinetic_energy": "O 96%", "motion": "stretches Ge–O"}, {"frequency_cm-1": 490, "symmetry": "Ag", "relative_intensity": null, "raman_active": true, "kinetic_energy": "O 94%"}, {"frequency_cm-1": 519, "symmetry": "Ag", "relative_intensity": null, "raman_active": true, "kinetic_energy": "O 99%", "motion": "stretches V–O"}, {"frequency_cm-1": 530, "symmetry": "Au", "relative_intensity": 22, "raman_active": false, "kinetic_energy": "O 84%", "motion": "stretches Ge–O"}, {"frequency_cm-1": 573, "symmetry": "Au", "relative_intensity": 21, "raman_active": false, "kinetic_energy": "O 79%"}, {"frequency_cm-1": 609, "symmetry": "Ag", "relative_intensity": null, "raman_active": true, "kinetic_energy": "O 72%, V 28%", "motion": "stretches V–O"}, {"frequency_cm-1": 642, "symmetry": "Au", "relative_intensity": 52, "raman_active": false, "kinetic_energy": "O 73%, V 21%", "motion": "stretches V–O"}, {"frequency_cm-1": 650, "symmetry": "Ag", "relative_intensity": null, "raman_active": true, "kinetic_energy": "O 97%", "motion": "stretches V–O and Ge–O"}, {"frequency_cm-1": 744, "symmetry": "Au", "relative_intensity": 27, "raman_active": false, "kinetic_energy": "O 97%", "motion": "stretches V–O and Ge–O"}, {"frequency_cm-1": 843, "symmetry": "Ag", "relative_intensity": null, "raman_active": true, "kinetic_energy": "O 93%", "motion": "stretches V–O and Ge–O"}]}, "structure": {"cell": {"a": 2.872, "b": 4.644, "c": 7.082, "alpha": 87, "beta": 80.5, "gamma": 88.59}, "sites": [["Ge", "1a", 0, 0, 0], ["V", "2i", 0.327, 0.4679, 0.3147], ["O", "2i", 0.0678, 0.3112, 0.8108], ["O", "2i", 0.2268, 0.7052, 0.5499], ["O", "2i", 0.4414, 0.1736, 0.1258]], "relaxed_in": "r²SCAN+U (U = 1 eV on V)", "starting_structure": "a calculated one from the Alexandria database"}, "ground_state": {"method": "r²SCAN+U", "program": "dft", "energy_above_hull_meV_per_atom": 61, "magnetic_order": "ferromagnetic", "kind_of_order_is_decided_in_this_method": false}, "notes_on_the_results": {"notes": ["The Born charges, as means over directions and each element's atoms, are 4.99 for Ge, 4.95 for V and −2.48 for O. A line's dipole needn't follow from the mean Born charges, since their principal values run from 2.68 to 7.37 for V and from −4.13 to −0.98 for O.", "The remaining notes are on the crystal's structure and ground state.", "The magnetic order is undecided, since the lowest states are too close to rank with confidence.", "The gap depends on the order: in r²SCAN+U and on the same k-points, another state, with opposed spins and no net moment, has a gap that is 0.18 eV wider."]}, "run_times": {"this_property": ["r²SCAN+U finite-difference Γ-point phonons with their ground state (9 atoms, 264 k-points, spin-polarised): 6.8 min on 16 vCPUs (AMD EPYC).", "r²SCAN+U single point with Berry-phase polarisation, 28 runs (9 atoms, 624 k-points, spin-polarised): 61 to 90 s each on 16 vCPUs (AMD EPYC), summing to 36 min.", "HSE06 single point (9 atoms, 96 k-points, spin-polarised): 2.7 min on 16 vCPUs (AMD EPYC).", "HSE06 DFPT permittivity and Born charges with their ground state (9 atoms, 96 k-points, 128-point k-mesh for the field's response in a reduced basis, 288-point k-mesh for the sum of the electric susceptibility, 30-point k-mesh for the exact exchange in that response, spin-polarised): 58 min on 16 vCPUs (AMD EPYC).", "Together these used 28 vCPU-hours."]}}